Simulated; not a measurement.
{"formula": "Ba3CaAg2", "space_group": "C2/m", "property": "magnetic ground state among collinear orders", "method": {"name": "r²SCAN", "program": "dft", "known_error": "On metals with no moment on V to Ni or in an f shell in our tests, it told rightly whether a magnet has a net moment or is an antiferromagnet in 4 of 7, gave moments to 7 of 18 that have no magnetic order, and made weak magnets' moments several times too large. Its competing phases and elements may have used any of our builds. Put on one zero, their energies agreed within 0.13 meV per atom in nine of ten, but about one magnetic run in fifty ended in another state."}, "notes": ["The moments are spins alone, and a site's is that within a sphere whose radius is about 0.4 of its atom's shortest bond.", "A label such as Ba1 counts that element's sites, in the structure's order.", "r²SCAN can give a metal moments that are too large, or that the real one lacks, and can choose the wrong order."], "caution": "Some of these results are doubtful; see the notes after them.", "values": {"magnetic_order": "ferromagnetic", "kind_of_order_is_decided_in_this_method": false, "net_moment_μB_per_formula_unit": 0.64, "magnetisation_T": 0.028, "site_moments_μB": {"Ba1": 0.06, "Ba3": 0.03, "Ca": 0.03}, "spin_polarisation_at_fermi_level_percent": -8, "list_of_orders": [{"order": "parallel spins", "energy_meV_per_magnetic_atom": 0}, {"order": "parallel spins with another filling of the orbitals", "energy_meV_per_magnetic_atom": 10.0}, {"order": "no moments", "energy_meV_per_magnetic_atom": 46}]}, "structure": {"cell": {"a": 19.661, "b": 4.727, "c": 13.439, "beta": 122.85}, "sites": [["Ba", "4i", 0.085, 0, 0.4285], ["Ba", "4i", 0.0849, 0, 0.9511], ["Ba", "4i", 0.3398, 0, 0.2554], ["Ca", "4i", 0.3303, 0, 0.7375], ["Ag", "4i", 0.2635, 0, 0.4501], ["Ag", "4i", 0.2666, 0, 0.9519]], "relaxed_in": "r²SCAN", "starting_structure": "a calculated one from the Alexandria database"}, "ground_state": {"method": "r²SCAN", "program": "dft", "energy_above_hull_meV_per_atom": 16}, "notes_on_the_results": {"notes": ["A rougher run with slight opposed spins ended close enough in energy to parallel spins that those may not be the lowest, so the kind of order isn't decided.", "By their coarse meshes of k-points, the list's energies can be several meV off.", "The polarisation is averaged over about 0.1 eV, and is negative since it favours the minority spin.", "This is the lowest state found from seven collinear starts. The list's distances and energies, per magnetic atom, are from rougher runs with fewer k-points, on the structure relaxed from parallel spins. With the two compared states relaxed and with the full k-points, the best other state lies 43 meV per magnetic atom higher. Most of the moment lies outside the spheres of the atoms that count as magnetic, so these energies aren't couplings between those atoms' spins. One rougher run, whose opposed spins are slight within the atomic spheres, ended 12.5 meV per magnetic atom above parallel spins, and isn't counted among the other states. So parallel spins may lead by less or not at all. The atoms that count as magnetic here are 1/3 of the Ba and all of the Ca."]}}